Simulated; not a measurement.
{"formula": "La2Cu(SeO3)4", "space_group": "P2_1/c", "property": "band gap and magnetic moments under pressure", "method": {"name": "r²SCAN, from cells of slightly less and more volume with the shape and atoms relaxed, at 0 K", "program": "dft", "known_error": "In our tests of r²SCAN on nine mostly stiff crystals without moments, the gap's dE/d ln V was on average 1.0 eV from the measured one and its dE/dP 7 meV per GPa, though a soft crystal's error per GPa can be many times that, and those tests say nothing of a magnet's slopes."}, "notes": ["The remaining notes are on the crystal's structure and ground state.", "r²SCAN can choose the wrong magnetic order, or give one to a crystal that really has none."], "caution": "Some of these results are doubtful; see the notes after them.", "values": {"gap_slope_with_pressure_meV_per_GPa": 8.4, "gap_slope_with_log_volume_eV": -0.38, "least_direct_gap_slope_with_log_volume_eV": -0.41, "log_moment_slope_with_log_volume": -0.03, "hydrostatic_bulk_modulus_GPa": 45.8}, "structure": {"cell": {"a": 10.627, "b": 7.147, "c": 8.433, "beta": 110.67}, "sites": [["La", "4e", 0.4158, 0.1684, 0.2631], ["Cu", "2a", 0, 0, 0], ["Se", "4e", 0.1275, 0.171, 0.3711], ["Se", "4e", 0.311, 0.6805, 0.368], ["O", "4e", 0.056, 0.1129, 0.8303], ["O", "4e", 0.1433, 0.1281, 0.1768], ["O", "4e", 0.2934, 0.2168, 0.4696], ["O", "4e", 0.3471, 0.6152, 0.571], ["O", "4e", 0.3805, 0.5137, 0.2797], ["O", "4e", 0.4384, 0.6555, 0.9069]], "relaxed_in": "r²SCAN", "starting_structure": "a calculated one from the Materials Project"}, "ground_state": {"method": "r²SCAN", "program": "dft", "energy_above_hull_meV_per_atom": 0, "band_gap_eV": 1.89, "magnetic_order": "antiferromagnetic"}, "notes_on_the_results": {"notes": ["With 2% less and more volume (steps of 0.02 in ln V), and the shape and atoms relaxed, in the same magnetic order, the pressure changes by +0.96 and −0.88 GPa, which is a bulk modulus of 45.8 GPa. Each 1% of volume changes a by 0.68%, b by 0.18% and c by 0.05%, and the angles too.", "The r²SCAN gap changes by +7 meV when squeezed and by −8 meV when stretched, so dE/d ln V is −0.38 eV and dE/dP is 8.4 meV per GPa.", "The least direct gap changes by +8 meV when squeezed and by −8 meV when stretched, so its dE/d ln V is −0.41 eV and its dE/dP is 9.0 meV per GPa.", "The integral of the spin density's size, which is 0.06 μB per atom, changes by +0.04% when squeezed and by −0.06% when stretched, so d ln m/d ln V is −0.03.", "A slope of under 1 eV in the volume is within the method's error, so even its sign is unsure.", "The remaining notes are on the crystal's structure and ground state.", "Without a U, the gap in r²SCAN of a compound with moments on an open d shell can be several times too narrow."]}, "run_times": {"this_property": ["r²SCAN relaxation in a fixed cell, 7 runs (38 atoms, 72 k-points, spin-polarised): from 2.3 min (4 steps) to 4.5 min (6 steps) on 16 vCPUs (AMD EPYC), summing to 25 min.", "r²SCAN single point with band energies, 3 runs (38 atoms, 72 k-points, bands at 60 k-points, spin-polarised): 1.9 to 3.1 min each on 16 vCPUs (AMD EPYC), summing to 7.0 min.", "Together these used 8.5 vCPU-hours."]}}